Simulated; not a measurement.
{"material": "amorphous Zn₀.₉Y₀.₁O₁.₀₅ on 4H-SiC", "family": "amorphous insulators on GaN and silicon carbide", "design": {"channel": "4H-SiC", "host": "Zn", "guest": "Y", "share": 0.1, "nitrogen": 0}, "what": "one periodic stack of amorphous Zn₀.₉Y₀.₁O₁.₀₅ and 4H-SiC(0001), with two interfaces", "formula": "Y6Zn55C120H24O76Si120", "method": "Quenched from the melt with the learned potential PET-MAD, and partly relaxed in r²SCAN with the channel's inner planes held. The barriers use this stack's line-up, HSE06 edges for the channel, and dielectric-dependent PBE0 edges for the vibrating glass. The channel is two mirrored halves, whose backs are capped with hydrogen and face each other across a gap.", "check_against_measurements": {"summary": "Barriers for holes were compared with 18 photoemission values from three groups, mostly of simple oxides on GaN. A change of insulator within one group's values was 0.63 eV off, against 1.03 eV for predicting no change, but among the metal oxides alone it was hardly better than predicting no change. Barriers for electrons failed the same check (1.6 eV off, no better than no change), and oxynitrides, the interface's own dipole and the other properties are unchecked.", "properties": {"barrier for holes": {"bar": "missed, with an error in a change of 0.63 eV, where 0.5 was allowed and predicting no change gives 1.03", "least_change_taken_as_resolved": "0.65 eV"}}, "failed": {"barrier for electrons": "an error in a change of 1.63 eV, against a bar of 0.50 and 1.60 for predicting no change"}}, "known_limit": "Against 12 measured cases on GaN and SiC, ten of this method's conduction edges were within about 0.8 eV, as often high as low. MgO's was about 3 eV too low, and that of an oxide of Al and Ti 1.5 eV too high. So a change in the barrier for electrons between insulators was no better than predicting none.", "caveats": ["By our own rule, a cell is partly crystallised if its cations' strongest Bragg peak is over half a perfect crystal's. Glassy ones have 0.15 to 0.4 of it, and some lie between.", "The hybrid's gaps of these glasses can miss those of real films by about 2 eV either way. Silica's is 9.9 eV against a measured 8.9 (Afanas'ev and Stesmans, 2000), and MgO's barriers on GaN are 2.3 eV for holes and 0.1 for electrons, against a measured 1.2 and 2.8 (Supardan and colleagues, 2019)."], "quench_ps": 14.7, "partly_crystallised": false, "strongest_bragg_peak_of_the_cations": 0.247, "barriers_ev": {"electrons": -1.735, "holes": 1.811}, "r2scan_gap_at_one_k_point_ev": 1.219, "largest_force_left_ev_angstrom": 0.076, "structure_from_learned_potential": {"lattice_angstrom": [[9.228, 5.328, 0.0], [-9.228, 5.328, 0.0], [0.0, 0.0, 48.15]], "sites_fractional": [["Si", 0.9987, 0.5053, 0.5694], ["Si", 0.1657, 0.8399, 0.5692], ["Si", 0.0036, 0.0056, 0.5702], ["Si", 0.1654, 0.3402, 0.5701], ["Si", 0.3341, 0.6727, 0.5693], ["Si", 0.3339, 0.1736, 0.5701], ["Si", 0.5005, 0.5042, 0.5693], ["Si", 0.6677, 0.8365, 0.57], ["Si", 0.5001, 0.0031, 0.5693], ["Si", 0.6671, 0.3372, 0.5677], ["Si", 0.8343, 0.6722, 0.5683], ["Si", 0.8337, 0.1677, 0.569], ["C", 0.1665, 0.6714, 0.5565], ["C", 0.3339, 0.0056, 0.5565], ["C", 0.1676, 0.1729, 0.5568], ["C", 0.334, 0.5046, 0.5566], ["C", 0.5017, 0.8372, 0.5563], ["C", 0.5, 0.3376, 0.556], ["C", 0.6658, 0.6699, 0.5562], ["C", 0.8346, 0.0014, 0.5565], ["C", 0.6669, 0.1691, 0.556], ["C", 0.8336, 0.5043, 0.5555], ["C", 0.0005, 0.8386, 0.5558], ["C", 0.9991, 0.3377, 0.5564], ["Si", 0.1665, 0.6674, 0.5171], ["Si", 0.3333, 0.0011, 0.5172], ["Si", 0.1668, 0.1677, 0.5174], ["Si", 0.3334, 0.5006, 0.5172], ["Si", 0.5004, 0.8339, 0.5171], ["Si", 0.4995, 0.3339, 0.5169], ["Si", 0.6662, 0.6672, 0.517], ["Si", 0.8336, 0.9999, 0.5172], ["Si", 0.6666, 0.1668, 0.5169], ["Si", 0.8336, 0.5006, 0.5167], ["Si", 0.0002, 0.8345, 0.5169], ["Si", 0.9999, 0.3341, 0.5172], ["C", 0.1667, 0.5, 0.5039], ["C", 0.3333, 0.8333, 0.5039], ["C", 0.1667, 1.0, 0.5039], ["C", 0.3333, 0.3333, 0.5039], ["C", 0.5, 0.6667, 0.5039], ["C", 0.5, 0.1667, 0.5039], ["C", 0.6667, 0.5, 0.5039], ["C", 0.8333, 0.8333, 0.5039], ["C", 0.6667, 1.0, 0.5039], ["C", 0.8333, 0.3333, 0.5039], ["C", 0.0, 0.6667, 0.5039], ["C", 0.0, 0.1667, 0.5039], ["Si", 0.1667, 0.5, 0.4646], ["Si", 0.3333, 0.8333, 0.4646], ["Si", 0.1667, 1.0, 0.4646], ["Si", 0.3333, 0.3333, 0.4646], ["Si", 0.5, 0.6667, 0.4646], ["Si", 0.5, 0.1667, 0.4646], ["Si", 0.6667, 0.5, 0.4646], ["Si", 0.8333, 0.8333, 0.4646], ["Si", 0.6667, 1.0, 0.4646], ["Si", 0.8333, 0.3333, 0.4646], ["Si", 0.0, 0.6667, 0.4646], ["Si", 0.0, 0.1667, 0.4646], ["C", 0.1667, 0.6667, 0.4515], ["C", 0.3333, 0.0, 0.4515], ["C", 0.1667, 0.1667, 0.4515], ["C", 0.3333, 0.5, 0.4515], ["C", 0.5, 0.8333, 0.4515], ["C", 0.5, 0.3333, 0.4515], ["C", 0.6667, 0.6667, 0.4515], ["C", 0.8333, 0.0, 0.4515], ["C", 0.6667, 0.1667, 0.4515], ["C", 0.8333, 0.5, 0.4515], ["C", 0.0, 0.8333, 0.4515], ["C", 0.0, 0.3333, 0.4515], ["Si", 0.1667, 0.6667, 0.4123], ["Si", 0.3333, 0.0, 0.4123], ["Si", 0.1667, 0.1667, 0.4123], ["Si", 0.3333, 0.5, 0.4123], ["Si", 0.5, 0.8333, 0.4123], ["Si", 0.5, 0.3333, 0.4123], ["Si", 0.6667, 0.6667, 0.4123], ["Si", 0.8333, 0.0, 0.4123], ["Si", 0.6667, 0.1667, 0.4123], ["Si", 0.8333, 0.5, 0.4123], ["Si", 0.0, 0.8333, 0.4123], ["Si", 0.0, 0.3333, 0.4123], ["C", 1.0, 0.5, 0.3993], ["C", 0.1667, 0.8333, 0.3993], ["C", 0.0, 0.0, 0.3993], ["C", 0.1667, 0.3333, 0.3993], ["C", 0.3333, 0.6667, 0.3993], ["C", 0.3333, 0.1667, 0.3993], ["C", 0.5, 0.5, 0.3993], ["C", 0.6667, 0.8333, 0.3993], ["C", 0.5, 1.0, 0.3993], ["C", 0.6667, 0.3333, 0.3993], ["C", 0.8333, 0.6667, 0.3993], ["C", 0.8333, 0.1667, 0.3993], ["Si", 1.0, 0.5, 0.36], ["Si", 0.1667, 0.8333, 0.36], ["Si", 0.0, 0.0, 0.36], ["Si", 0.1667, 0.3333, 0.36], ["Si", 0.3333, 0.6667, 0.36], ["Si", 0.3333, 0.1667, 0.36], ["Si", 0.5, 0.5, 0.36], ["Si", 0.6667, 0.8333, 0.36], ["Si", 0.5, 1.0, 0.36], ["Si", 0.6667, 0.3333, 0.36], ["Si", 0.8333, 0.6667, 0.36], ["Si", 0.8333, 0.1667, 0.36], ["C", 0.1667, 0.6667, 0.3469], ["C", 0.3333, 0.0, 0.3469], ["C", 0.1667, 0.1667, 0.3469], ["C", 0.3333, 0.5, 0.3469], ["C", 0.5, 0.8333, 0.3469], ["C", 0.5, 0.3333, 0.3469], ["C", 0.6667, 0.6667, 0.3469], ["C", 0.8333, 0.0, 0.3469], ["C", 0.6667, 0.1667, 0.3469], ["C", 0.8333, 0.5, 0.3469], ["C", 0.0, 0.8333, 0.3469], ["C", 0.0, 0.3333, 0.3469], ["H", 0.1667, 0.6667, 0.3247], ["H", 0.3333, 0.0, 0.3247], ["H", 0.1667, 0.1667, 0.3247], ["H", 0.3333, 0.5, 0.3247], ["H", 0.5, 0.8333, 0.3247], ["H", 0.5, 0.3333, 0.3247], ["H", 0.6667, 0.6667, 0.3247], ["H", 0.8333, 0.0, 0.3247], ["H", 0.6667, 0.1667, 0.3247], ["H", 0.8333, 0.5, 0.3247], ["H", 0.0, 0.8333, 0.3247], ["H", 0.0, 0.3333, 0.3247], ["Si", 0.0011, 0.5016, 0.9994], ["Si", 0.1714, 0.8395, 0.9982], ["Si", 0.0004, 0.0035, 0.0002], ["Si", 0.1675, 0.3373, 0.0005], ["Si", 0.3353, 0.6702, 0.0016], ["Si", 0.3305, 0.1687, 0.0011], ["Si", 0.503, 0.5026, 0.9988], ["Si", 0.6637, 0.8337, 0.0024], ["Si", 0.5003, 0.9994, 0.9991], ["Si", 0.6657, 0.3344, 0.9997], ["Si", 0.8385, 0.6724, 0.9989], ["Si", 0.8337, 0.1672, 0.0], ["C", 0.1662, 0.6698, 0.0124], ["C", 0.3354, 0.0029, 0.0127], ["C", 0.1647, 0.1689, 0.0135], ["C", 0.3368, 0.5022, 0.013], ["C", 0.4999, 0.8362, 0.0145], ["C", 0.4999, 0.3356, 0.0127], ["C", 0.669, 0.6674, 0.0127], ["C", 0.8336, 0.0012, 0.0133], ["C", 0.6668, 0.1676, 0.0125], ["C", 0.8343, 0.5029, 0.012], ["C", 0.0036, 0.8373, 0.0122], ["C", 0.9996, 0.335, 0.0132], ["Si", 0.1661, 0.6674, 0.052], ["Si", 0.3337, 0.0001, 0.052], ["Si", 0.166, 0.1668, 0.0525], ["Si", 0.3342, 0.5002, 0.0523], ["Si", 0.4998, 0.8342, 0.0529], ["Si", 0.5001, 0.334, 0.0521], ["Si", 0.667, 0.6662, 0.0522], ["Si", 0.8337, 0.0005, 0.0525], ["Si", 0.6665, 0.1667, 0.0519], ["Si", 0.8337, 0.5007, 0.0518], ["Si", 0.0008, 0.8339, 0.0519], ["Si", 0.9998, 0.3337, 0.0522], ["C", 0.1667, 0.5, 0.0653], ["C", 0.3333, 0.8333, 0.0653], ["C", 0.1667, 1.0, 0.0653], ["C", 0.3333, 0.3333, 0.0653], ["C", 0.5, 0.6667, 0.0653], ["C", 0.5, 0.1667, 0.0653], ["C", 0.6667, 0.5, 0.0653], ["C", 0.8333, 0.8333, 0.0653], ["C", 0.6667, 1.0, 0.0653], ["C", 0.8333, 0.3333, 0.0653], ["C", 0.0, 0.6667, 0.0653], ["C", 0.0, 0.1667, 0.0653], ["Si", 0.1667, 0.5, 0.1046], ["Si", 0.3333, 0.8333, 0.1046], ["Si", 0.1667, 1.0, 0.1046], ["Si", 0.3333, 0.3333, 0.1046], ["Si", 0.5, 0.6667, 0.1046], ["Si", 0.5, 0.1667, 0.1046], ["Si", 0.6667, 0.5, 0.1046], ["Si", 0.8333, 0.8333, 0.1046], ["Si", 0.6667, 1.0, 0.1046], ["Si", 0.8333, 0.3333, 0.1046], ["Si", 0.0, 0.6667, 0.1046], ["Si", 0.0, 0.1667, 0.1046], ["C", 0.1667, 0.6667, 0.1177], ["C", 0.3333, 0.0, 0.1177], ["C", 0.1667, 0.1667, 0.1177], ["C", 0.3333, 0.5, 0.1177], ["C", 0.5, 0.8333, 0.1177], ["C", 0.5, 0.3333, 0.1177], ["C", 0.6667, 0.6667, 0.1177], ["C", 0.8333, 0.0, 0.1177], ["C", 0.6667, 0.1667, 0.1177], ["C", 0.8333, 0.5, 0.1177], ["C", 0.0, 0.8333, 0.1177], ["C", 0.0, 0.3333, 0.1177], ["Si", 0.1667, 0.6667, 0.1569], ["Si", 0.3333, 0.0, 0.1569], ["Si", 0.1667, 0.1667, 0.1569], ["Si", 0.3333, 0.5, 0.1569], ["Si", 0.5, 0.8333, 0.1569], ["Si", 0.5, 0.3333, 0.1569], ["Si", 0.6667, 0.6667, 0.1569], ["Si", 0.8333, 0.0, 0.1569], ["Si", 0.6667, 0.1667, 0.1569], ["Si", 0.8333, 0.5, 0.1569], ["Si", 0.0, 0.8333, 0.1569], ["Si", 0.0, 0.3333, 0.1569], ["C", 1.0, 0.5, 0.1698], ["C", 0.1667, 0.8333, 0.1698], ["C", 0.0, 0.0, 0.1698], ["C", 0.1667, 0.3333, 0.1698], ["C", 0.3333, 0.6667, 0.1698], ["C", 0.3333, 0.1667, 0.1698], ["C", 0.5, 0.5, 0.1698], ["C", 0.6667, 0.8333, 0.1698], ["C", 0.5, 1.0, 0.1698], ["C", 0.6667, 0.3333, 0.1698], ["C", 0.8333, 0.6667, 0.1698], ["C", 0.8333, 0.1667, 0.1698], ["Si", 1.0, 0.5, 0.2092], ["Si", 0.1667, 0.8333, 0.2092], ["Si", 0.0, 0.0, 0.2092], ["Si", 0.1667, 0.3333, 0.2092], ["Si", 0.3333, 0.6667, 0.2092], ["Si", 0.3333, 0.1667, 0.2092], ["Si", 0.5, 0.5, 0.2092], ["Si", 0.6667, 0.8333, 0.2092], ["Si", 0.5, 1.0, 0.2092], ["Si", 0.6667, 0.3333, 0.2092], ["Si", 0.8333, 0.6667, 0.2092], ["Si", 0.8333, 0.1667, 0.2092], ["C", 0.1667, 0.6667, 0.2223], ["C", 0.3333, 0.0, 0.2223], ["C", 0.1667, 0.1667, 0.2223], ["C", 0.3333, 0.5, 0.2223], ["C", 0.5, 0.8333, 0.2223], ["C", 0.5, 0.3333, 0.2223], ["C", 0.6667, 0.6667, 0.2223], ["C", 0.8333, 0.0, 0.2223], ["C", 0.6667, 0.1667, 0.2223], ["C", 0.8333, 0.5, 0.2223], ["C", 0.0, 0.8333, 0.2223], ["C", 0.0, 0.3333, 0.2223], ["H", 0.1667, 0.6667, 0.2445], ["H", 0.3333, 0.0, 0.2445], ["H", 0.1667, 0.1667, 0.2445], ["H", 0.3333, 0.5, 0.2445], ["H", 0.5, 0.8333, 0.2445], ["H", 0.5, 0.3333, 0.2445], ["H", 0.6667, 0.6667, 0.2445], ["H", 0.8333, 0.0, 0.2445], ["H", 0.6667, 0.1667, 0.2445], ["H", 0.8333, 0.5, 0.2445], ["H", 0.0, 0.8333, 0.2445], ["H", 0.0, 0.3333, 0.2445], ["O", 0.2995, 0.9932, 0.8577], ["Zn", 0.3656, 0.0278, 0.9434], ["O", 0.7436, 0.1685, 0.7014], ["Zn", 0.2209, 0.2259, 0.7826], ["Zn", 0.7184, 0.2794, 0.731], ["O", 0.3384, 0.6734, 0.9683], ["O", 0.8639, 0.8931, 0.7903], ["O", 0.9213, 0.9769, 0.7242], ["O", 0.8086, 0.2923, 0.9103], ["O", 0.1362, 0.412, 0.8551], ["Zn", 0.8272, 0.3295, 0.948], ["Zn", 0.5801, 0.7939, 0.6943], ["O", 0.8334, 0.6723, 0.6019], ["O", 0.4854, 0.957, 0.9061], ["Zn", 0.2278, 0.9773, 0.7569], ["Zn", 0.7774, 0.0448, 0.724], ["Zn", 0.5756, 0.3778, 0.8451], ["O", 0.9197, 0.4779, 0.7714], ["Zn", 0.6945, 0.1432, 0.8356], ["O", 0.8317, 0.1607, 0.9658], ["Zn", 0.4972, 0.3271, 0.9455], ["O", 0.1811, 0.0331, 0.7962], ["O", 0.0012, 0.4931, 0.9652], ["Zn", 0.9707, 0.216, 0.8481], ["Zn", 0.8441, 0.41, 0.8799], ["Zn", 0.2086, 0.4313, 0.8937], ["Zn", 0.6773, 0.0608, 0.665], ["O", 0.6673, 0.2727, 0.8587], ["Zn", 0.1641, 0.5181, 0.6278], ["O", 0.0651, 0.7822, 0.7516], ["Zn", 0.8442, 0.3226, 0.6226], ["Zn", 0.4514, 0.3259, 0.739], ["Zn", 0.8375, 0.3628, 0.6767], ["O", 0.168, 0.3567, 0.6039], ["Zn", 0.9149, 0.6001, 0.7371], ["Zn", 0.398, 0.792, 0.7407], ["O", 0.977, 0.5859, 0.8667], ["Zn", 0.5043, 0.7127, 0.6271], ["O", 0.0215, 0.886, 0.6586], ["O", 0.0814, 0.2765, 0.7644], ["O", 0.3356, 0.6825, 0.6033], ["Y", 0.2555, 0.1383, 0.8839], ["Zn", 0.8916, 0.8948, 0.6838], ["O", 0.5539, 0.7376, 0.7997], ["Zn", 0.8431, 0.0016, 0.6228], ["O", 0.3933, 0.9559, 0.7535], ["O", 0.3486, 0.3997, 0.8016], ["Zn", 0.1655, 0.0373, 0.6327], ["O", 0.7796, 0.0729, 0.8675], ["O", 0.1318, 0.3363, 0.7072], ["O", 0.1801, 0.8578, 0.964], ["O", 0.0096, 0.0113, 0.6042], ["O", 0.8631, 0.1766, 0.8125], ["O", 0.6712, 0.8378, 0.6044], ["Zn", 0.6602, 0.1222, 0.8932], ["Zn", 0.9198, 0.8466, 0.7551], ["O", 0.592, 0.3005, 0.7601], ["Zn", 0.6914, 0.521, 0.6883], ["O", 0.1072, 0.7204, 0.8172], ["Zn", 0.0203, 0.8478, 0.9425], ["Zn", 0.1433, 0.6024, 0.8482], ["O", 0.1886, 0.7038, 0.6481], ["Zn", 0.6838, 0.6834, 0.947], ["O", 0.7479, 0.1515, 0.7581], ["Zn", 0.1865, 0.4556, 0.7415], ["O", 0.6168, 0.8522, 0.7395], ["O", 0.2945, 0.5994, 0.915], ["O", 0.32, 0.1727, 0.9672], ["Zn", 0.516, 0.1696, 0.6244], ["O", 0.2571, 0.1627, 0.744], ["Zn", 0.1631, 0.1885, 0.9443], ["O", 0.9931, 0.5089, 0.6036], ["O", 0.6626, 0.3334, 0.9657], ["O", 0.7807, 0.5312, 0.6537], ["O", 0.8332, 0.1603, 0.6027], ["O", 0.715, 0.8354, 0.9186], ["Zn", 0.3279, 0.8665, 0.6247], ["O", 0.496, 0.0018, 0.6032], ["Zn", 0.0407, 0.2358, 0.6673], ["O", 0.8494, 0.6908, 0.9644], ["O", 0.2359, 0.2469, 0.6598], ["Zn", 0.9132, 0.658, 0.8373], ["Zn", 0.2275, 0.9287, 0.8226], ["Zn", 0.6252, 0.667, 0.7371], ["Y", 0.8764, 0.932, 0.8811], ["Zn", 0.0043, 0.9829, 0.8195], ["O", 0.3485, 0.7257, 0.8528], ["O", 0.6678, 0.3396, 0.6018], ["O", 0.851, 0.7997, 0.8444], ["O", 0.1697, 0.3438, 0.9668], ["O", 0.154, 0.247, 0.9078], ["O", 0.6818, 0.2276, 0.65], ["Zn", 0.4509, 0.8105, 0.8213], ["Zn", 0.9266, 0.3028, 0.7797], ["O", 0.4042, 0.3465, 0.8615], ["O", 0.7128, 0.5257, 0.8191], ["O", 0.8157, 0.4617, 0.7095], ["O", 0.4274, 0.4982, 0.7409], ["O", 0.0464, 0.9416, 0.9082], ["Zn", 0.087, 0.1668, 0.7299], ["Zn", 0.8192, 0.9934, 0.9475], ["Zn", 0.179, 0.5137, 0.9478], ["O", 0.7623, 0.6354, 0.7566], ["O", 0.6543, 0.831, 0.9685], ["O", 0.4132, 0.1828, 0.9175], ["Y", 0.3497, 0.4534, 0.6907], ["Y", 0.7137, 0.9695, 0.784], ["Zn", 0.3215, 0.7199, 0.6731], ["O", 0.3684, 0.6724, 0.7072], ["O", 0.5039, 0.5063, 0.6043], ["Zn", 0.5392, 0.1098, 0.774], ["O", 0.5205, 0.5066, 0.964], ["O", 0.6987, 0.7053, 0.6967], ["O", 0.2607, 0.6252, 0.765], ["Y", 0.989, 0.7008, 0.6355], ["O", 0.3483, 0.0431, 0.6497], ["O", 0.4926, 0.9835, 0.9652], ["Zn", 0.2918, 0.394, 0.8382], ["Zn", 0.389, 0.1897, 0.6741], ["Zn", 0.7324, 0.4718, 0.7815], ["O", 0.9987, 0.3816, 0.654], ["Zn", 0.6714, 0.5072, 0.6209], ["Zn", 0.4027, 0.5653, 0.7795], ["Zn", 0.3704, 0.8841, 0.8744], ["O", 0.5496, 0.0097, 0.8086], ["Zn", 0.7118, 0.7087, 0.8126], ["O", 0.0628, 0.0964, 0.8528], ["O", 0.8622, 0.0439, 0.6626], ["Y", 0.4805, 0.7971, 0.934], ["Zn", 0.3233, 0.3579, 0.6249], ["O", 0.5326, 0.8586, 0.6608], ["O", 0.1599, 0.8482, 0.603], ["Zn", 0.1066, 0.66, 0.7794], ["O", 0.4919, 0.3529, 0.697], ["O", 0.3662, 0.5545, 0.651], ["O", 0.9986, 0.0106, 0.9653], ["O", 0.3384, 0.1874, 0.6043]]}, "structure_after_r2scan": {"lattice_angstrom": [[9.228, 5.328, 0.0], [-9.228, 5.328, 0.0], [0.0, 0.0, 48.15]], "sites_fractional": [["Si", 0.9962, 0.4996, 0.5693], ["Si", 0.1647, 0.8348, 0.5694], ["Si", 0.0027, 0.0014, 0.5698], ["Si", 0.1659, 0.3362, 0.57], ["Si", 0.3322, 0.6669, 0.5689], ["Si", 0.3335, 0.1689, 0.5698], ["Si", 0.5, 0.4998, 0.5682], ["Si", 0.6667, 0.8323, 0.5692], ["Si", 0.4988, 0.998, 0.5691], ["Si", 0.6656, 0.3317, 0.5679], ["Si", 0.8334, 0.6681, 0.5684], ["Si", 0.8328, 0.1634, 0.569], ["C", 0.1649, 0.6668, 0.5567], ["C", 0.3326, 0.0012, 0.5566], ["C", 0.1673, 0.1694, 0.5569], ["C", 0.3331, 0.5005, 0.5562], ["C", 0.4998, 0.8325, 0.5562], ["C", 0.4994, 0.333, 0.5559], ["C", 0.6658, 0.6664, 0.5558], ["C", 0.8341, 0.9982, 0.5564], ["C", 0.6662, 0.165, 0.5561], ["C", 0.8319, 0.4999, 0.5557], ["C", 0.0001, 0.8347, 0.556], ["C", 0.9988, 0.3337, 0.5566], ["Si", 0.1662, 0.6666, 0.5172], ["Si", 0.3329, 0.0003, 0.5172], ["Si", 0.1668, 0.1672, 0.5173], ["Si", 0.3332, 0.5, 0.5169], ["Si", 0.5, 0.8331, 0.517], ["Si", 0.4996, 0.333, 0.5168], ["Si", 0.6664, 0.6666, 0.5168], ["Si", 0.8335, 0.9994, 0.5171], ["Si", 0.6665, 0.1661, 0.5169], ["Si", 0.8332, 0.4999, 0.5167], ["Si", 0.0001, 0.8338, 0.5169], ["Si", 0.9999, 0.3334, 0.5172], ["C", 0.1667, 0.5, 0.5039], ["C", 0.3333, 0.8333, 0.5039], ["C", 0.1667, 1.0, 0.5039], ["C", 0.3333, 0.3333, 0.5039], ["C", 0.5, 0.6667, 0.5039], ["C", 0.5, 0.1667, 0.5039], ["C", 0.6667, 0.5, 0.5039], ["C", 0.8333, 0.8333, 0.5039], ["C", 0.6667, 1.0, 0.5039], ["C", 0.8333, 0.3333, 0.5039], ["C", 0.0, 0.6667, 0.5039], ["C", 0.0, 0.1667, 0.5039], ["Si", 0.1667, 0.5, 0.4646], ["Si", 0.3333, 0.8333, 0.4646], ["Si", 0.1667, 1.0, 0.4646], ["Si", 0.3333, 0.3333, 0.4646], ["Si", 0.5, 0.6667, 0.4646], ["Si", 0.5, 0.1667, 0.4646], ["Si", 0.6667, 0.5, 0.4646], ["Si", 0.8333, 0.8333, 0.4646], ["Si", 0.6667, 1.0, 0.4646], ["Si", 0.8333, 0.3333, 0.4646], ["Si", 0.0, 0.6667, 0.4646], ["Si", 0.0, 0.1667, 0.4646], ["C", 0.1667, 0.6667, 0.4515], ["C", 0.3333, 0.0, 0.4515], ["C", 0.1667, 0.1667, 0.4515], ["C", 0.3333, 0.5, 0.4515], ["C", 0.5, 0.8333, 0.4515], ["C", 0.5, 0.3333, 0.4515], ["C", 0.6667, 0.6667, 0.4515], ["C", 0.8333, 0.0, 0.4515], ["C", 0.6667, 0.1667, 0.4515], ["C", 0.8333, 0.5, 0.4515], ["C", 0.0, 0.8333, 0.4515], ["C", 0.0, 0.3333, 0.4515], ["Si", 0.1667, 0.6667, 0.4123], ["Si", 0.3333, 0.0, 0.4123], ["Si", 0.1667, 0.1667, 0.4123], ["Si", 0.3333, 0.5, 0.4123], ["Si", 0.5, 0.8333, 0.4123], ["Si", 0.5, 0.3333, 0.4123], ["Si", 0.6667, 0.6667, 0.4123], ["Si", 0.8333, 0.0, 0.4123], ["Si", 0.6667, 0.1667, 0.4123], ["Si", 0.8333, 0.5, 0.4123], ["Si", 0.0, 0.8333, 0.4123], ["Si", 0.0, 0.3333, 0.4123], ["C", 1.0, 0.5, 0.3993], ["C", 0.1667, 0.8333, 0.3993], ["C", 0.0, 0.0, 0.3993], ["C", 0.1667, 0.3333, 0.3993], ["C", 0.3333, 0.6667, 0.3993], ["C", 0.3333, 0.1667, 0.3993], ["C", 0.5, 0.5, 0.3993], ["C", 0.6667, 0.8333, 0.3993], ["C", 0.5, 1.0, 0.3993], ["C", 0.6667, 0.3333, 0.3993], ["C", 0.8333, 0.6667, 0.3993], ["C", 0.8333, 0.1667, 0.3993], ["Si", 1.0, 0.5, 0.36], ["Si", 0.1667, 0.8333, 0.36], ["Si", 0.0, 0.0, 0.36], ["Si", 0.1667, 0.3333, 0.36], ["Si", 0.3333, 0.6667, 0.36], ["Si", 0.3333, 0.1667, 0.36], ["Si", 0.5, 0.5, 0.36], ["Si", 0.6667, 0.8333, 0.36], ["Si", 0.5, 1.0, 0.36], ["Si", 0.6667, 0.3333, 0.36], ["Si", 0.8333, 0.6667, 0.36], ["Si", 0.8333, 0.1667, 0.36], ["C", 0.1667, 0.6667, 0.3469], ["C", 0.3333, 0.0, 0.3469], ["C", 0.1667, 0.1667, 0.3469], ["C", 0.3333, 0.5, 0.3469], ["C", 0.5, 0.8333, 0.3469], ["C", 0.5, 0.3333, 0.3469], ["C", 0.6667, 0.6667, 0.3469], ["C", 0.8333, 0.0, 0.3469], ["C", 0.6667, 0.1667, 0.3469], ["C", 0.8333, 0.5, 0.3469], ["C", 0.0, 0.8333, 0.3469], ["C", 0.0, 0.3333, 0.3469], ["H", 0.1667, 0.6667, 0.3247], ["H", 0.3333, 0.0, 0.3247], ["H", 0.1667, 0.1667, 0.3247], ["H", 0.3333, 0.5, 0.3247], ["H", 0.5, 0.8333, 0.3247], ["H", 0.5, 0.3333, 0.3247], ["H", 0.6667, 0.6667, 0.3247], ["H", 0.8333, 0.0, 0.3247], ["H", 0.6667, 0.1667, 0.3247], ["H", 0.8333, 0.5, 0.3247], ["H", 0.0, 0.8333, 0.3247], ["H", 0.0, 0.3333, 0.3247], ["Si", 0.9996, 0.4984, 0.9993], ["Si", 0.1712, 0.8364, 0.9985], ["Si", 0.9996, 0.0003, 0.0002], ["Si", 0.1666, 0.3346, 0.0004], ["Si", 0.3336, 0.6668, 0.0016], ["Si", 0.33, 0.1659, 0.0011], ["Si", 0.5017, 0.4992, 0.9989], ["Si", 0.6626, 0.8306, 0.0025], ["Si", 0.5004, 0.9965, 0.9992], ["Si", 0.6651, 0.3317, 0.9997], ["Si", 0.8378, 0.6689, 0.9992], ["Si", 0.8333, 0.1638, 0.0002], ["C", 0.1651, 0.6668, 0.0125], ["C", 0.3354, 0.0007, 0.0127], ["C", 0.1643, 0.1665, 0.0134], ["C", 0.3357, 0.4995, 0.013], ["C", 0.4988, 0.8329, 0.0144], ["C", 0.4993, 0.3328, 0.0127], ["C", 0.6681, 0.6647, 0.0127], ["C", 0.8327, 0.9979, 0.0133], ["C", 0.6666, 0.1654, 0.0124], ["C", 0.8333, 0.4999, 0.0121], ["C", 0.0031, 0.8348, 0.0123], ["C", 0.9991, 0.3325, 0.0131], ["Si", 0.1658, 0.6668, 0.0519], ["Si", 0.3338, 0.9998, 0.052], ["Si", 0.1658, 0.1665, 0.0524], ["Si", 0.3341, 0.4997, 0.0522], ["Si", 0.4996, 0.8336, 0.0529], ["Si", 0.4999, 0.3335, 0.0521], ["Si", 0.6667, 0.6656, 0.0522], ["Si", 0.8335, 0.9999, 0.0525], ["Si", 0.6664, 0.1663, 0.0519], ["Si", 0.8335, 0.5001, 0.0518], ["Si", 0.0008, 0.8335, 0.0519], ["Si", 0.9996, 0.3333, 0.0522], ["C", 0.1667, 0.5, 0.0653], ["C", 0.3333, 0.8333, 0.0653], ["C", 0.1667, 1.0, 0.0653], ["C", 0.3333, 0.3333, 0.0653], ["C", 0.5, 0.6667, 0.0653], ["C", 0.5, 0.1667, 0.0653], ["C", 0.6667, 0.5, 0.0653], ["C", 0.8333, 0.8333, 0.0653], ["C", 0.6667, 1.0, 0.0653], ["C", 0.8333, 0.3333, 0.0653], ["C", 0.0, 0.6667, 0.0653], ["C", 0.0, 0.1667, 0.0653], ["Si", 0.1667, 0.5, 0.1046], ["Si", 0.3333, 0.8333, 0.1046], ["Si", 0.1667, 1.0, 0.1046], ["Si", 0.3333, 0.3333, 0.1046], ["Si", 0.5, 0.6667, 0.1046], ["Si", 0.5, 0.1667, 0.1046], ["Si", 0.6667, 0.5, 0.1046], ["Si", 0.8333, 0.8333, 0.1046], ["Si", 0.6667, 1.0, 0.1046], ["Si", 0.8333, 0.3333, 0.1046], ["Si", 0.0, 0.6667, 0.1046], ["Si", 0.0, 0.1667, 0.1046], ["C", 0.1667, 0.6667, 0.1177], ["C", 0.3333, 0.0, 0.1177], ["C", 0.1667, 0.1667, 0.1177], ["C", 0.3333, 0.5, 0.1177], ["C", 0.5, 0.8333, 0.1177], ["C", 0.5, 0.3333, 0.1177], ["C", 0.6667, 0.6667, 0.1177], ["C", 0.8333, 0.0, 0.1177], ["C", 0.6667, 0.1667, 0.1177], ["C", 0.8333, 0.5, 0.1177], ["C", 0.0, 0.8333, 0.1177], ["C", 0.0, 0.3333, 0.1177], ["Si", 0.1667, 0.6667, 0.1569], ["Si", 0.3333, 0.0, 0.1569], ["Si", 0.1667, 0.1667, 0.1569], ["Si", 0.3333, 0.5, 0.1569], ["Si", 0.5, 0.8333, 0.1569], ["Si", 0.5, 0.3333, 0.1569], ["Si", 0.6667, 0.6667, 0.1569], ["Si", 0.8333, 0.0, 0.1569], ["Si", 0.6667, 0.1667, 0.1569], ["Si", 0.8333, 0.5, 0.1569], ["Si", 0.0, 0.8333, 0.1569], ["Si", 0.0, 0.3333, 0.1569], ["C", 1.0, 0.5, 0.1698], ["C", 0.1667, 0.8333, 0.1698], ["C", 0.0, 0.0, 0.1698], ["C", 0.1667, 0.3333, 0.1698], ["C", 0.3333, 0.6667, 0.1698], ["C", 0.3333, 0.1667, 0.1698], ["C", 0.5, 0.5, 0.1698], ["C", 0.6667, 0.8333, 0.1698], ["C", 0.5, 1.0, 0.1698], ["C", 0.6667, 0.3333, 0.1698], ["C", 0.8333, 0.6667, 0.1698], ["C", 0.8333, 0.1667, 0.1698], ["Si", 1.0, 0.5, 0.2092], ["Si", 0.1667, 0.8333, 0.2092], ["Si", 0.0, 0.0, 0.2092], ["Si", 0.1667, 0.3333, 0.2092], ["Si", 0.3333, 0.6667, 0.2092], ["Si", 0.3333, 0.1667, 0.2092], ["Si", 0.5, 0.5, 0.2092], ["Si", 0.6667, 0.8333, 0.2092], ["Si", 0.5, 1.0, 0.2092], ["Si", 0.6667, 0.3333, 0.2092], ["Si", 0.8333, 0.6667, 0.2092], ["Si", 0.8333, 0.1667, 0.2092], ["C", 0.1667, 0.6667, 0.2223], ["C", 0.3333, 0.0, 0.2223], ["C", 0.1667, 0.1667, 0.2223], ["C", 0.3333, 0.5, 0.2223], ["C", 0.5, 0.8333, 0.2223], ["C", 0.5, 0.3333, 0.2223], ["C", 0.6667, 0.6667, 0.2223], ["C", 0.8333, 0.0, 0.2223], ["C", 0.6667, 0.1667, 0.2223], ["C", 0.8333, 0.5, 0.2223], ["C", 0.0, 0.8333, 0.2223], ["C", 0.0, 0.3333, 0.2223], ["H", 0.1667, 0.6667, 0.2445], ["H", 0.3333, 0.0, 0.2445], ["H", 0.1667, 0.1667, 0.2445], ["H", 0.3333, 0.5, 0.2445], ["H", 0.5, 0.8333, 0.2445], ["H", 0.5, 0.3333, 0.2445], ["H", 0.6667, 0.6667, 0.2445], ["H", 0.8333, 0.0, 0.2445], ["H", 0.6667, 0.1667, 0.2445], ["H", 0.8333, 0.5, 0.2445], ["H", 0.0, 0.8333, 0.2445], ["H", 0.0, 0.3333, 0.2445], ["O", 0.2863, 0.9551, 0.8587], ["Zn", 0.3647, 0.021, 0.9447], ["O", 0.7271, 0.1215, 0.7025], ["Zn", 0.2089, 0.1802, 0.7829], ["Zn", 0.7053, 0.2357, 0.7317], ["O", 0.3335, 0.6667, 0.9681], ["O", 0.8551, 0.8479, 0.791], ["O", 0.9059, 0.9348, 0.7242], ["O", 0.8047, 0.2633, 0.9115], ["O", 0.1314, 0.3783, 0.8552], ["Zn", 0.8231, 0.3195, 0.9486], ["Zn", 0.5641, 0.7165, 0.6779], ["O", 0.8325, 0.666, 0.6021], ["O", 0.4764, 0.9364, 0.9062], ["Zn", 0.2168, 0.9349, 0.7562], ["Zn", 0.7469, 0.9873, 0.725], ["Zn", 0.5713, 0.3401, 0.8454], ["O", 0.9099, 0.4378, 0.7709], ["Zn", 0.6884, 0.1053, 0.8367], ["O", 0.8319, 0.1544, 0.9659], ["Zn", 0.4945, 0.3188, 0.9455], ["O", 0.1717, 0.9889, 0.7962], ["O", 0.9972, 0.4884, 0.9649], ["Zn", 0.9657, 0.1827, 0.8492], ["Zn", 0.8444, 0.3789, 0.881], ["Zn", 0.2094, 0.4129, 0.8945], ["Zn", 0.6626, 0.0306, 0.665], ["O", 0.6662, 0.2403, 0.8592], ["Zn", 0.1468, 0.4971, 0.6264], ["O", 0.0521, 0.74, 0.7508], ["Zn", 0.8321, 0.3093, 0.6232], ["Zn", 0.44, 0.2877, 0.7398], ["Zn", 0.8367, 0.3195, 0.6788], ["O", 0.1723, 0.3517, 0.6042], ["Zn", 0.903, 0.5571, 0.7365], ["Zn", 0.3979, 0.7512, 0.7408], ["O", 0.9729, 0.5523, 0.8667], ["Zn", 0.5, 0.6828, 0.6231], ["O", 0.0206, 0.8686, 0.6585], ["O", 0.0661, 0.2282, 0.7654], ["O", 0.3309, 0.6677, 0.6033], ["Y", 0.2513, 0.1088, 0.8848], ["Zn", 0.8871, 0.8692, 0.6839], ["O", 0.5439, 0.6954, 0.8023], ["Zn", 0.8389, 0.991, 0.6219], ["O", 0.3806, 0.91, 0.754], ["O", 0.3365, 0.3568, 0.8011], ["Zn", 0.1615, 0.0125, 0.6301], ["O", 0.7751, 0.0424, 0.8687], ["O", 0.1162, 0.2975, 0.7084], ["O", 0.1814, 0.8532, 0.9642], ["O", 0.0088, 0.005, 0.604], ["O", 0.8568, 0.1405, 0.8135], ["O", 0.669, 0.8293, 0.6036], ["Zn", 0.6526, 0.0972, 0.8939], ["Zn", 0.9037, 0.801, 0.7552], ["O", 0.5788, 0.2573, 0.7604], ["Zn", 0.6796, 0.4795, 0.6875], ["O", 0.1007, 0.681, 0.8168], ["Zn", 0.0188, 0.8388, 0.9436], ["Zn", 0.1366, 0.5649, 0.8478], ["O", 0.1833, 0.6764, 0.6485], ["Zn", 0.6824, 0.6754, 0.9478], ["O", 0.7343, 0.1083, 0.7593], ["Zn", 0.1711, 0.408, 0.7437], ["O", 0.6097, 0.8116, 0.7457], ["O", 0.2871, 0.5863, 0.9143], ["O", 0.3193, 0.1676, 0.9671], ["Zn", 0.5126, 0.1554, 0.6247], ["O", 0.2443, 0.1207, 0.7436], ["Zn", 0.1618, 0.1826, 0.9452], ["O", 0.9863, 0.4977, 0.6038], ["O", 0.6612, 0.3293, 0.9655], ["O", 0.7749, 0.5168, 0.653], ["O", 0.8326, 0.154, 0.6028], ["O", 0.7153, 0.8235, 0.9189], ["Zn", 0.3306, 0.8455, 0.6248], ["O", 0.4939, 0.9921, 0.603], ["Zn", 0.032, 0.2026, 0.6665], ["O", 0.8485, 0.6843, 0.9647], ["O", 0.2292, 0.2286, 0.6596], ["Zn", 0.9074, 0.6212, 0.8371], ["Zn", 0.2203, 0.8899, 0.8235], ["Zn", 0.6132, 0.6352, 0.7353], ["Y", 0.8708, 0.9006, 0.8816], ["Zn", 0.9963, 0.942, 0.8201], ["O", 0.3397, 0.6899, 0.8542], ["O", 0.6637, 0.3292, 0.6023], ["O", 0.8432, 0.761, 0.8454], ["O", 0.168, 0.3392, 0.9665], ["O", 0.1554, 0.2271, 0.9075], ["O", 0.6765, 0.2062, 0.6512], ["Zn", 0.4428, 0.7731, 0.8229], ["Zn", 0.9132, 0.2612, 0.7802], ["O", 0.4007, 0.3128, 0.861], ["O", 0.7083, 0.4876, 0.8188], ["O", 0.802, 0.4176, 0.7092], ["O", 0.4149, 0.4602, 0.7409], ["O", 0.0446, 0.918, 0.9078], ["Zn", 0.0704, 0.1239, 0.7303], ["Zn", 0.8171, 0.9863, 0.9478], ["Zn", 0.1735, 0.5079, 0.9477], ["O", 0.7468, 0.5905, 0.7543], ["O", 0.6526, 0.8251, 0.9685], ["O", 0.4167, 0.1717, 0.9175], ["Y", 0.3369, 0.4203, 0.6925], ["Y", 0.7071, 0.9294, 0.7863], ["Zn", 0.3124, 0.7135, 0.676], ["O", 0.3731, 0.6472, 0.7055], ["O", 0.5018, 0.4994, 0.603], ["Zn", 0.5289, 0.0648, 0.7741], ["O", 0.5175, 0.5, 0.9638], ["O", 0.6919, 0.6722, 0.6961], ["O", 0.2514, 0.5833, 0.765], ["Y", 0.984, 0.6822, 0.6355], ["O", 0.3421, 0.0211, 0.6491], ["O", 0.494, 0.978, 0.9653], ["Zn", 0.2816, 0.3518, 0.8381], ["Zn", 0.3716, 0.1607, 0.6742], ["Zn", 0.7213, 0.4336, 0.7808], ["O", 0.9939, 0.3539, 0.654], ["Zn", 0.6676, 0.5002, 0.6204], ["Zn", 0.3967, 0.5282, 0.7803], ["Zn", 0.3532, 0.8429, 0.8763], ["O", 0.541, 0.9706, 0.8098], ["Zn", 0.7021, 0.6686, 0.8145], ["O", 0.0582, 0.063, 0.8524], ["O", 0.8496, 0.0146, 0.6622], ["Y", 0.4786, 0.7854, 0.9349], ["Zn", 0.3245, 0.3422, 0.6249], ["O", 0.5112, 0.8361, 0.6577], ["O", 0.16, 0.8376, 0.6037], ["Zn", 0.0986, 0.6215, 0.7789], ["O", 0.4796, 0.3194, 0.6978], ["O", 0.4234, 0.5404, 0.6538], ["O", 0.9971, 0.0041, 0.9651], ["O", 0.3381, 0.1787, 0.6044]]}, "definitions": "The barrier for holes is the channel's valence edge less the insulator's, and that for electrons is the insulator's conduction edge less the channel's. By our own rule, the glass's valence edge passes over one filled level for every 20 anions, which in oxides usually puts it 0.2 to 0.7 eV under the highest, and with nitrogen can put it further. Its conduction edge passes over up to as many empty levels that are spread over fewer than ten atoms.", "run_times": ["r²SCAN and HSE06 on the channel's crystal (8 atoms): 8 s on 16 vCPUs (Intel Xeon).", "melt, quench and vibrations of the glass with PET-MAD, 6 runs (131 atoms): 2,338 to 2,551 s each on 4 vCPUs (AMD EPYC).", "r²SCAN relaxation of the glass in the DFT code, 6 runs (131 atoms): 335 to 768 s each on 16 vCPUs (Intel Xeon).", "levels of the glass in the DFT code, once with HSE06 and twice with dielectric-dependent PBE0, 6 runs (131 atoms): 613 to 1,417 s each on 16 vCPUs (AMD EPYC, Intel Xeon).", "melt and quench of the insulator on the channel with PET-MAD, 10 runs (305 atoms): 718 to 2,008 s each on 16 vCPUs (AMD EPYC, Intel Xeon).", "r²SCAN relaxation of the stack in the DFT code, 10 runs (401 atoms): 384 to 842 s each on 16 vCPUs (Intel Xeon)."]}